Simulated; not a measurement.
{"formula": "TmRhIn", "space_group": "P-62m", "property": "Bader charges", "method": {"name": "r²SCAN, with Bader's analysis of the density", "program": "our DFT code", "known_error": "In our tests on ten compounds of lanthanides with 4f in the core, our DFT code's charge on the lanthanide was 0.03 to 0.08 e higher than VASP's, and no other element's differed by more."}, "notes": ["Sites are numbered by element in the order of the structure's list, and are given only where an element's atoms differ by 0.05 e or more.", "A Bader charge is not an oxidation state: in a salt it's usually smaller, and in an alloy it also counts how the atoms share the space.", "Our own script averages the atoms' charges, and gives any maximum of the density on a bond between two like atoms of a non-metal or metalloid to those atoms.", "Electrons between the atoms, as in an electride, count as an atom's unless the density has a maximum there.", "The remaining notes are on the crystal's structure and ground state.", "A real form can lie above another if it is made at high pressure or temperature. DFT can also misrank two forms, as r²SCAN puts rutile above anatase, and hcp Co above bcc.", "Tm is calculated as trivalent, with its 4f electrons held in the core, so their moment and levels are left out. Its PAW file is pslibrary's, regenerated with an added f projector that was set by agreement with VASP."], "caution": "The crystal's structure or ground state is in some doubt; see the notes after the results.", "structure": {"cell": {"a": 7.453, "c": 3.817}, "sites": [["Tm", "3f", 0.4054, 0, 0], ["Rh", "1a", 0, 0, 0], ["Rh", "2d", "1/3", "2/3", 0.5], ["In", "3g", 0.7404, 0, 0.5]], "relaxed_in": "r²SCAN", "starting_structure": "a measured one from the Crystallography Open Database"}, "values": {"mean_charges_e": {"Tm": 1.58, "Rh": -1.52, "In": -0.06}, "charges_of_unlike_sites_e": {"Rh1": -1.33, "Rh2": -1.62}, "mean_basin_volumes_Å3": {"Tm": 15.7, "Rh": 24.3, "In": 21.2}}, "ground_state": {"method": "r²SCAN", "program": "our DFT code", "energy_above_hull_meV_per_atom": 8, "magnetic_order_without_4f_moments": "none"}, "notes_on_the_results": {"notes": ["The remaining notes are on the crystal's structure and ground state.", "The crystal lies 8 meV per atom above another structure of this formula, one built by analogy with a form of LuRhIn, in space group Pnma."]}, "run_times": {"this_property": ["Our DFT code, r²SCAN single point with Bader charges (9 atoms, 637 k-points): 39 s on 4 vCPUs (AMD EPYC)."]}}